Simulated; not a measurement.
{"formula": "Nb6Mo3Fe", "space_group": "P2_1/m", "property": "altermagnetism and spin splitting", "method": {"name": "r²SCAN", "program": "dft", "known_error": "Its classing of a given order agreed with a second analysis for all 137 antiferromagnets in our tests, so it is as sure as the calculated order and structure."}, "notes": ["The remaining notes are on the crystal's structure and ground state.", "r²SCAN puts the magnetic metals Cr, Fe and Co too low in energy beside many of their compounds, so one that has been made can seem unstable, most of all where that element is among its competing phases.", "r²SCAN can give a metal moments that are too large, or that the real one lacks, and can choose the wrong order."], "values": {"is_altermagnet": false, "largest_spin_moment_within_a_sphere_μB": 2.22}, "structure": {"cell": {"a": 7.866, "b": 4.546, "c": 9.65, "beta": 106.14}, "sites": [["Nb", "2e", 0.0442, 0.25, 0.3978], ["Nb", "2e", 0.2561, 0.25, 0.9976], ["Nb", "2e", 0.3497, 0.25, 0.2961], ["Nb", "2e", 0.4474, 0.25, 0.6027], ["Nb", "2e", 0.6479, 0.25, 0.1929], ["Nb", "2e", 0.8564, 0.25, 0.8054], ["Mo", "2e", 0.1547, 0.25, 0.703], ["Mo", "2e", 0.7482, 0.25, 0.5002], ["Mo", "2e", 0.947, 0.25, 0.0987], ["Fe", "2e", 0.5517, 0.25, 0.8995]], "relaxed_in": "r²SCAN", "starting_structure": "a calculated one from the Alexandria database"}, "ground_state": {"method": "r²SCAN", "program": "dft", "energy_above_hull_meV_per_atom": 49, "magnetic_order": "antiferromagnetic"}, "notes_on_the_results": {"notes": ["In the calculated order, spins are parallel out to 4.55 Å, and opposed in all of the Fe–Fe pairs at 7.15 Å and in none at 7.20 Å. The real crystal's pattern can be another.", "It isn't an altermagnet, since a translation takes one spin's atoms to the other's, which makes the two spins' bands the same at every k-point. None of the orders that were searched is one."]}}